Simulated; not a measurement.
{"series": "Guests making the same hops into vacancies of amorphous Ta₃₆Si₁₄N₅₀, in which only the guest changes", "guest": "Al", "host": "amorphous Ta₃₆Si₁₄N₅₀", "what": "One Al atom on a site of Ta, hopping into a vacancy of that site's element beside it. A real glass needn't diffuse by vacancies, which can close up, above all when it's warm.", "method": "Plane-wave PAW DFT in our DFT code, in neutral cells at the host's own lattice, with a Gaussian smearing of 0.1 eV and no vibrational terms. r²SCAN relaxed the atoms to about 0.025 eV/Å, and ran climbing-image elastic bands to 0.06, at the one k-point (¼, ¼, ¼) and without the program's default test that a top has only one unstable direction. Its energies are single points with a search for lower electronic states, on a shifted 2×2×2 mesh, with a smooth cutoff centred on 510 eV, and are extrapolated to no smearing. PBEsol and RPBE have the same structures, scaled to the host's volume in that functional, with no relaxation or search of their own, so a very low barrier can come out negative. They start from r²SCAN's state, or for a foreign guest from V to Ni afresh, with a moment on it.", "search": "The learned potential PET-MAD-S 1.6 tried 24 random vacancies, each with up to three of its nearest like atoms. 20 stayed open at both ends of a hop with a barrier, and each took its easiest such hop. r²SCAN ran 12 of them for the host's own atom, and these are among those that it confirmed. So they aren't a fair sample of all its sites, and probably favour that atom over a guest. A guest starts from that atom's band. The potential also relaxed three bowed paths for it, and r²SCAN ran the lowest that went another way, if that was about as low. Other neighbours' hops, and the vacancy's way back round the guest, weren't tried.", "definitions": "The substitution energy is that of exchanging a host atom for the guest, with both elements as reservoirs. It and the binding count from any lower state to which the host relaxed once its atom was put back (host_settled_by_eV). A vacancy's formation energy is against its own element too. The binding is positive where the guest makes the vacancy cheaper to form. The barrier is the path's top over its start. The activation over the host's own atom is the guest's barrier, less that atom's on the same hop and less the binding. An element's reference is its crystal, relaxed in each functional: face-centred cubic Al; body-centred cubic Ta. A rate is (kT/h) exp(−barrier/kT), with that prefactor assumed, for a guest that is already at the start. It ignores the hop back, and so is no rate of diffusion. Neighbours lie within 0.45 Å of the sum of the two covalent radii. Charges and volumes are Bader's, and are null where the program warned of unstable basins at or beside the guest, and for Be, whose charges proved erratic. Moments are Hirshfeld's, and in a host that is otherwise no magnet a small one on the cell alone may be an artefact. atoms_near lists those within 3.6 Å of the guest, by their x, y and z from it in Å. band is at the one k-point, and gives each image's distance of the guest from its start in Å, and its energy in eV. Of the other bands, an unfinished one was usually stopped as too high, so its top is no saddle, and one to no well ends under 0.05 eV below its top. band's_warnings are the program's own codes. estimated_change_at_a_relaxed_volume_eV comes from the pressures and the bulk modulus, and isn't included in any value.", "lab_check": "This sort of host hasn't been checked. In metallic glasses, changes between guests in the main method's mean activation over the host's own atom missed those in measured activation energies of diffusion by 105% of their size.", "known_errors": "Sites differ, and one guest's barriers in one host scatter by a median 60% of their mean. A missed path leaves a barrier too high. Twice as many bowed paths from another seed moved 48 barriers by a mean of 0.000 eV (0.0% of their mean size). Going from the one k-point to the mesh moved 1309 barriers of voids and vacancies by a mean of 0.05 eV (5% of their mean size), and a 3×3×3 mesh then moved 16 voids' barriers by a mean of 0.02 eV (1% of their mean size). VASP's r²SCAN, on the same structures, differed from 23 barriers by a mean of 0.005 eV (0.5% of their mean size). The test of a top's order left 13 voids' barriers unchanged, 12 of them in metallic glasses. Three more, in trial cells of nitrides, gave no comparison, as the repeat found a lower start. No larger cell was tried.", "the_host": {"cells": "3 periodic cells with no surface, chosen from four or five for a low energy and no strong Bragg peak, though so small a cell can be partly ordered or demixed. Learned potentials quenched them from the melt (NEP89, under 1 GPa, at about 500 K/ps; PET-MAD-S 1.6 at about 200 K/ps), with springs to keep hot anions from pairing. The learned PET-MAD-S 1.6 annealed each briefly and kept whichever of 320 or more local disturbances, swaps of unlike atoms among them, lowered it, and r²SCAN relaxed it to about zero stress. Such a glass can still settle further, and a deposited film can be more porous, less pure or crystalline.", "atoms_in_a_cell": {"N": 56, "Si": 16, "Ta": 40}, "in_r²SCAN_without_spin": {"density_g_cm3": 10.23, "one_cell's_rough_bulk_modulus_GPa": 190, "states_at_the_Fermi_level_per_eV_and_atom": 0.2}}, "over_the_hops": {"on_Ta_sites": {"substitution_energy_eV": {"count": 1, "mean": {"r²SCAN": -0.21, "PBEsol": 0.06, "RPBE": -0.09}, "methods'_agreement_beyond_0.05_eV": {"on_each_member's_sign": {"agree": 0, "disagree": 1}}}, "binding_to_the_vacancy_eV": {"count": 1, "mean": {"r²SCAN": -0.48, "PBEsol": -0.34, "RPBE": -0.34}, "methods'_agreement_beyond_0.05_eV": {"on_each_member's_sign": {"agree": 1, "disagree": 0}}}, "barrier_eV": {"count": 1, "mean": {"r²SCAN": 0.19, "PBEsol": 0.26, "RPBE": 0.2}, "methods'_agreement_beyond_0.05_eV": {"on_each_member's_sign": {"agree": 1, "disagree": 0}}}, "activation_over_the_host's_own_atom_eV": {"count": 1, "mean": {"r²SCAN": -0.34, "PBEsol": -0.39, "RPBE": -0.47}, "methods'_agreement_beyond_0.05_eV": {"on_each_member's_sign": {"agree": 1, "disagree": 0}}}}}, "hops": [{"hop": 1, "cell": 2, "between_sites_of": "Ta", "doubts": ["Some of these results are doubtful; see the notes after them."], "barrier_eV": {"r²SCAN": 0.19, "PBEsol": 0.26, "RPBE": 0.2}, "end_over_start_eV": {"r²SCAN": -1.27, "PBEsol": -1.16, "RPBE": -1.09}, "substitution_energy_eV": {"r²SCAN": -0.21, "PBEsol": 0.06, "RPBE": -0.09}, "binding_to_the_vacancy_eV": {"r²SCAN": -0.48, "PBEsol": -0.34, "RPBE": -0.34}, "activation_over_the_host's_own_atom_eV": {"r²SCAN": -0.34, "PBEsol": -0.39, "RPBE": -0.47}, "barrier_of_the_host's_own_atom_eV": {"r²SCAN": 1.01, "PBEsol": 0.99, "RPBE": 1.01}, "vacancy's_formation_energy_with_no_guest_eV": {"r²SCAN": 2.25, "PBEsol": 2.56, "RPBE": 1.8}, "log10_of_the_hop's_rate_per_s": {"100 °C": {"r²SCAN": 10.4, "PBEsol": 9.4, "RPBE": 10.2, "spread": 1.0}, "400 °C": {"r²SCAN": 11.7, "PBEsol": 11.2, "RPBE": 11.6, "spread": 0.5}}, "in_r²SCAN": {"with_no_vacancy": {"distance_from_the_site_Å": 0.1, "neighbours": {"N": {"count": 5, "shortest_Å": 1.93, "mean_Å": 2.02}, "Ta": {"count": 6, "shortest_Å": 2.83, "mean_Å": 2.96}}, "charge_e": 2.41, "volume_Å³": 3.9, "moment_μB": 0.0}, "at_the_start": {"neighbours": {"N": {"count": 3, "shortest_Å": 1.91, "mean_Å": 1.92}, "Ta": {"count": 5, "shortest_Å": 2.93, "mean_Å": 3.12}}, "charge_e": 2.15, "volume_Å³": 6.0, "moment_μB": 0.0, "atoms_near": "N 1.03 -1.31 0.94; N -1.29 0.99 1.01; N -1.23 -1.13 -0.99; N -0.76 1.57 -1.80; N 1.15 -0.66 -2.32; Ta 1.98 2.02 0.75; Si 0.31 -2.83 0.82; Ta 2.57 -0.50 1.66; Ta -2.32 0.38 -2.07; Ta 2.57 0.66 -1.69; Si -1.38 2.73 1.19; Ta -0.25 -1.98 -2.61; N -1.06 -2.58 1.81; N 0.34 3.14 1.10; Ta -3.18 0.55 0.95; N 1.59 0.79 2.89; N 0.38 -3.32 -0.85; N 1.95 2.60 -1.26"}, "at_the_top": {"neighbours": {"N": {"count": 3, "shortest_Å": 1.83, "mean_Å": 1.85}, "Si": {"count": 1, "shortest_Å": 2.7, "mean_Å": 2.7}, "Ta": {"count": 4, "shortest_Å": 3.15, "mean_Å": 3.2}}, "charge_e": 2.4, "volume_Å³": 5.2, "moment_μB": 0.0, "atoms_near": "N -1.06 1.31 0.72; N 1.39 -1.08 0.53; N -0.91 -0.85 -1.40; N -0.74 -2.20 1.31; Si 0.65 -2.60 0.36; N -0.49 1.92 -2.26; Ta 2.91 -0.17 1.19; Ta -2.98 0.89 0.48; N 1.49 -0.34 -2.81; Ta 2.22 2.33 0.33; N 1.86 1.09 2.43; Ta -2.01 0.69 -2.45; Si -1.13 3.06 0.73; N 0.73 -3.03 -1.31; Ta -2.63 -1.88 -1.20; Ta 0.07 -1.63 -3.05; N 0.58 3.45 0.58"}, "moving_most_across_the_top": "the guest", "at_the_end": {"neighbours": {"N": {"count": 5, "shortest_Å": 1.88, "mean_Å": 2.0}, "Si": {"count": 2, "shortest_Å": 2.68, "mean_Å": 2.7}, "Ta": {"count": 2, "shortest_Å": 3.06, "mean_Å": 3.1}}, "charge_e": 2.52, "volume_Å³": 3.9, "moment_μB": 0.0}, "jump_Å": 2.27, "neighbours_left_behind": 5, "other_atoms_that_moved_over_1_Å": [], "band": [[0.0, 0.0], [0.1, 0.04], [0.6, 0.24], [1.1, -0.2], [1.4, -0.9], [1.7, -0.84], [2.2, -1.65], [2.3, -1.57], [2.3, -1.32]], "band's_warnings": ["neb_end_point"], "moved_with_spin": false, "rise_in_the_cell's_pressure_from_start_to_top_GPa": 0.38, "estimated_change_at_a_relaxed_volume_eV": {"barrier": 0.0}}, "notes_on_the_results": {"doubts": ["Between its ends the band dips 0.3 eV below both, so the barrier isn't that of leaving the lowest state on the way."]}}], "run_times": ["r²SCAN relaxations and elastic bands in our DFT code, for a hop into a vacancy, 2 runs (111 atoms): 35 to 49 s each on one H200.", "searches for lower electronic states, and single points in r²SCAN, PBEsol and RPBE, in our DFT code, 5 runs (111 to 112 atoms): 36 to 115 s each on one H200.", "a search for paths on the learned potential PET-MAD-S 1.6 (111 atoms): 725 s on 4 vCPUs (AMD EPYC).", "r²SCAN relaxations in our DFT code, of a guest on the host's site (112 atoms): 270 s on 8 vCPUs (Intel Xeon).", "r²SCAN relaxation of an element's crystal in our DFT code, 2 runs (1 atoms): 6 to 11 s each on 8 vCPUs (AMD EPYC).", "PBEsol relaxation of an element's crystal in our DFT code, 2 runs (1 atoms): 5 to 8 s each on 8 vCPUs (AMD EPYC).", "RPBE relaxation of an element's crystal in our DFT code, 2 runs (1 atoms): 6 to 9 s each on 8 vCPUs (AMD EPYC).", "searches for lower electronic states, and single points in r²SCAN, PBEsol and RPBE, in our DFT code (112 atoms): 43 s on one H100."]}